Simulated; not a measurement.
{"formula": "Y2TiGaN", "space_group": "P4/mmm", "property": "plasma frequency and Fermi velocity", "method": {"name": "r²SCAN", "program": "The DFT code and BoltzTraP2 26.3.1", "known_error": "In our tests on 28 metals, its plasma frequencies missed the measured ones by 13% in the median and were mostly too high, most of all in the magnets Fe and FeSn, at 1.7 and 2.6 times the measured."}, "notes": ["BoltzTraP2 interpolated the bands from 210 irreducible k-points. The sums over the Fermi surface are at 300 K, without spin–orbit coupling. The plasma frequency is Drude's, unscreened. All electrons are taken to have one mean free path λ, which isn't calculated. Correlations that make electrons heavier are left out.", "These are the figures of the magnetic order that is given, and can change much with that order.", "The remaining notes are on the crystal's structure and ground state.", "r²SCAN can give a metal moments that are too large, or that the real one lacks, and can choose the wrong order."], "structure": {"cell": {"a": 4.829, "c": 4.082}, "sites": [["Y", "2e", 0, 0.5, 0.5], ["Ti", "1a", 0, 0, 0], ["Ga", "1c", 0.5, 0.5, 0], ["N", "1b", 0, 0, 0.5]], "relaxed_in": "r²SCAN", "starting_structure": "a calculated one from the Alexandria database"}, "values": {"plasma_frequency_eV": 2.0, "rms_fermi_velocity_1e5_m_per_s": 2.89, "resistivity_times_mean_free_path_1e-16_ohm_m2": 37.5, "lowest_plasma_frequency_eV": 1.86, "highest_plasma_frequency_eV": 2.26, "resistivity_times_mean_free_path_along_best_axis_1e-16_ohm_m2": 29.9, "resistivity_times_mean_free_path_along_worst_axis_1e-16_ohm_m2": 43.0, "spin_polarisation_of_current_percent": -3}, "ground_state": {"method": "r²SCAN", "program": "dft", "energy_above_hull_meV_per_atom": 77, "magnetic_order": "ferromagnetic"}, "notes_on_the_results": {"notes": ["The plasma frequency is 1.86 eV in the ab plane and 2.26 along c, with a root mean square of 2.00.", "The resistivity times λ is 43.0 × 10⁻¹⁶ Ω m² in the ab plane and 29.9 along c, with a harmonic mean of 37.5.", "The mean plasma frequency is 1.39 eV for the majority spin and 1.44 eV for the minority spin, which add in squares. In these sums the two spins have 0.17 and 0.18 states per eV and atom, with root-mean-square velocities of 2.90 and 2.89 × 10⁵ m/s. With one relaxation time, the current's spin polarisation is 3%, in favour of the minority spin."]}, "run_times": {"this_property": ["r²SCAN single point with band energies (5 atoms, 896 k-points, bands at 90 k-points, spin-polarised): 36 s on 4 vCPUs (Intel Xeon).", "r²SCAN single point with band energies, 2 runs (5 atoms, 896 k-points, spin-polarised): 9 s (bands at 320 k-points) and 10 s (bands at 210 k-points) on 16 vCPUs.", "BoltzTraP2, band interpolation and Boltzmann transport, 2 runs (5 atoms, 8 bands): 3 s (90 irreducible k-points) and 4 s (210 irreducible k-points) on 4 vCPUs (AMD EPYC).", "Together these used 7.9 vCPU-minutes."]}}